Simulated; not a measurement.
{"formula": "NiNb2O6", "space_group": "P4_2/mnm", "property": "altermagnetism and spin splitting", "method": {"name": "r²SCAN+U (U = 2.4 eV on Ni)", "program": "dft", "known_error": "Its classing of a given order agreed with a second analysis for all 137 antiferromagnets in our tests, so it is as sure as the calculated order and structure."}, "notes": ["These values belong to the calculated collinear order, which may well not be the real one, and another order would have others.", "In the calculated order, spins are opposed in half of the Ni–Ni pairs at 4.73 Å and in half at 5.65 Å. The real crystal's pattern can be another.", "The remaining notes are on the crystal's structure and ground state.", "In our tests on oxides of divalent Mn or Ni, the gap in r²SCAN with a U was mostly too narrow, by up to 1.8 eV.", "r²SCAN+U can choose the wrong magnetic order, or give one to a crystal that really has none."], "values": {"is_altermagnet": false, "largest_spin_moment_within_a_sphere_μB": 1.7, "best_other_order_less_best_altermagnet_meV_per_magnetic_atom": -4.4}, "structure": {"cell": {"a": 4.733, "c": 9.098}, "sites": [["Ni", "2a", 0, 0, 0], ["Nb", "4e", 0, 0, 0.3315], ["O", "4f", 0.3097, 0.3097, 0], ["O", "8j", 0.2976, 0.2976, 0.3262]], "relaxed_in": "r²SCAN+U (U = 2.4 eV on Ni)", "starting_structure": "a calculated one from the Materials Project"}, "ground_state": {"method": "r²SCAN+U", "program": "dft", "energy_above_hull_meV_per_atom": 30, "magnetic_order": "antiferromagnetic"}, "notes_on_the_results": {"notes": ["It isn't an altermagnet, since a translation takes one spin's atoms to the other's, which makes the two spins' bands the same at every k-point. Of the orders that were searched, the best altermagnet lies 4.4 meV per Ni higher.", "The remaining notes are on the crystal's structure and ground state.", "The crystal lies 30 meV per atom above another structure of this formula, a measured one (COD 2002316) in space group Pbcn."]}}